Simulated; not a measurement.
{"formula": "YNiSb", "space_group": "F-43m", "property": "point defect", "of": {"defect": "Se on Sb's site"}, "method": {"name": "HSE06 supercell at one k-point, with the atoms held where r²SCAN left them after a search in PBEsol, and corrected for its size", "program": "VASP 6.6.1, with our DFT code for the band gap and the permittivities, our DFT code for the step to the valence-band top, and pydefect 0.10.1 for the correction", "known_error": "Twenty donors' levels were 0.13 eV from measured ones on average, but the eight deeper than 0.1 eV were 0.3 off and the worst 1.2. Any check of this hybrid's levels against measurement, here or in the notes, used r²SCAN's step from the supercell's highest filled level to the valence-band top. None was repeated with the hybrid's own step, which is used here. That step is calculated in our DFT code, and is taken to be the same in VASP."}, "notes": ["Charges from +1 to −1 were calculated, in a supercell of 48 atoms whose images lie 11.0 Å apart. There, at one mean-value k-point, away from Γ, VASP relaxed ten defect structures with PBEsol, and then, with r²SCAN, the best at each charge that the defect held. A relaxation stops, often at its first step in the second functional, once it is predicted to gain under 4 meV more in the first or 8 meV in the second, and that gain is counted. One that runs out of steps may have up to 50 meV left. The size correction (after Kumagai and Oba) uses a static permittivity of 19.7.", "Only the nearest neighbours are listed, so longer bonds may be left out.", "A shallow level's depth isn't the hybrid's own, since the model takes its mass and permittivity from the study in r²SCAN."], "caution": "Some of these results are doubtful; see the notes after them.", "values": {"host_band_gap_eV": 0.44, "stable_charges": null, "transition_levels": [{"charges": "+1/0", "above_valence_band_eV": 0.41, "below_conduction_band_eV": 0.03, "kind": "shallow donor"}]}, "structure": {"cell": {"a": 6.33}, "sites": [["Y", "4a", 0, 0, 0], ["Ni", "4c", 0.25, 0.25, 0.25], ["Sb", "4b", 0.5, 0.5, 0.5]], "relaxed_in": "r²SCAN", "starting_structure": "a measured one from the Crystallography Open Database"}, "ground_state": {"method": "r²SCAN", "program": "our DFT code", "energy_above_hull_meV_per_atom": 0, "magnetic_order": "none"}, "notes_on_the_results": {"notes": ["VASP then ran HSE06 on two of the defect's structures and on the perfect cell, with the atoms held. Those are the states that were stable in r²SCAN or might become so, and the hybrid hasn't tested any other charge. The valence-band top is the perfect cell's highest level, moved by HSE06's own step from its k-point to the true top, and the gap of 0.4 eV is HSE06's by our DFT code. These values leave out spin–orbit coupling, which narrows the ground state's gap by 0.04 eV. The step from the perfect cell's highest filled level to the valence-band top is 0.62 eV, by two HSE06 runs in our DFT code on r²SCAN's structures: the perfect supercell at its one k-point, and the crystal's own cell on a k-mesh. Having only one k-point shifts that level, usually downwards through the exact exchange, and counting the step from it cancels that error.", "The level (+1/0) is shallow: no deeper state of its electron was found, and a hydrogen-like model with a calculated band mass of 0.76 free-electron masses binds it by roughly 0.027 eV.", "Counting from the valence-band top, the study from r²SCAN's energies, in the same gap, has (+1/0) shallow, about 0.027 eV from the conduction-band bottom by a hydrogen-like model.", "At a charge of +1, it has 4 Ni at 2.77 to 2.81 Å and 6 Y at 3.14 Å, where Sb had 4 Ni at 2.74 Å and 6 Y at 3.17 Å.", "In HSE06 some of the charge is in a band at a charge of 0, so that state is left out.", "This method can miss carriers that trap themselves on low-spin Co in its oxides, so it may miss one on Ni here, and a shallow level may in truth be deep. At a charge of −1 the extra electrons spread widely from each of the search's usual starting structures that settled in PBEsol, whose conduction band lies too low. So four distorted starting structures were relaxed again at a k-point where that band lies 0.52 eV higher. None gave a settled structure with those electrons localised in the gap. A DX centre isn't ruled out.", "These further numbers aren't settled. A state at a charge of 0 isn't counted, since some of the charge is in a band. If it is counted, then by HSE06's own states, at +1 and 0, (+1/0) lies 0.20 eV below the conduction-band bottom. The energy of so spread an electron depends on the cell. At its one k-point, the perfect crystal's lowest empty level lies 0.07 eV above the conduction-band bottom, and the electron gains up to 0.13 eV by exchange with itself.", "This study doesn't settle the stable charges, so no value is given for them.", "The remaining notes are on the crystal's structure and ground state.", "Without spin–orbit coupling, a narrow gap in r²SCAN of a compound of Sb, Te, Hg or Tl can be too wide as well as too narrow."]}, "run_times": {"this_property": ["Our DFT code, r²SCAN single point (3 atoms, 5×5×5 k-mesh): 6 s on 4 vCPUs (AMD EPYC).", "Our DFT code, HSE06 single point with band energies (3 atoms, 6×6×6 k-mesh, bands at 1 k-point): 15 s on 16 vCPUs (AMD EPYC).", "Our DFT code, r²SCAN single point with band energies (3 atoms, 7×7×7 k-mesh, bands at 4 k-points): 5 s on 4 vCPUs (AMD EPYC).", "Our DFT code, r²SCAN DFPT Γ-point phonons, permittivity and Born charges with their ground state (3 atoms, 7×7×7 k-mesh, further k-points of its own for the field's response): 22 s on 4 vCPUs (AMD EPYC).", "pydefect, finite-size charge corrections, 10 runs: 2 to 3 s each on 4 vCPUs (AMD EPYC), summing to 22 s.", "Our DFT code, HSE06 single point of the perfect supercell for the step to the valence-band top (48 atoms, 1 k-point): 34 s on 16 vCPUs (Intel Xeon).", "Our DFT code, HSE06 single point with band edges for the step to the valence-band top (3 atoms, 392 k-points): 17 s on 16 vCPUs (Intel Xeon).", "Its runs, timed or not, include those on the perfect crystal, and the semilocal search for the defect's structures."]}}